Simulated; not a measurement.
{"formula": "Sc3ZnN", "space_group": "Imma", "property": "Bader charges", "method": {"name": "r²SCAN, with Bader's analysis of the density", "program": "our DFT code", "known_error": "In our tests on over 100 crystals, our DFT code's and VASP's mean charges of an element differed by 0.01 e in the median, and by about 0.3 e at most, in perchlorates, where our DFT code's match a calculation with all the electrons."}, "notes": ["A Bader charge is not an oxidation state: in a salt it's usually smaller, and in an alloy it also counts how the atoms share the space.", "Our own script averages the atoms' charges, and gives any maximum of the density on a bond between two like atoms of a non-metal or metalloid to those atoms.", "Electrons between the atoms, as in an electride, count as an atom's unless the density has a maximum there."], "caution": "The crystal's structure or ground state is in some doubt; see the notes after the results.", "structure": {"cell": {"a": 6.21, "b": 8.728, "c": 6.176}, "sites": [["Sc", "4e", 0, 0.25, 0.0558], ["Sc", "8g", 0.25, 0.5282, 0.25], ["Zn", "4e", 0, 0.25, 0.5043], ["N", "4a", 0, 0, 0]], "relaxed_in": "r²SCAN", "starting_structure": "a calculated one from the Alexandria database"}, "values": {"mean_charges_e": {"Sc": 1.49, "Zn": -2.42, "N": -2.05}, "mean_basin_volumes_Å3": {"Sc": 12.0, "Zn": 33.3, "N": 14.5}}, "ground_state": {"method": "r²SCAN", "program": "our DFT code", "energy_above_hull_meV_per_atom": 0, "magnetic_order": "none"}, "notes_on_the_results": {"notes": ["The remaining notes are on the crystal's structure and ground state.", "The ground state's bands, in r²SCAN, touch or overlap only slightly, and that functional can close a real gap."]}, "run_times": {"this_property": ["Our DFT code, r²SCAN single point with Bader charges (10 atoms, 8×8×8 k-mesh): 14 s on 4 vCPUs (AMD EPYC)."]}}